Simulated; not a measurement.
{"formula": "YCrF6", "space_group": "Fm-3m", "property": "Bader charges", "method": {"name": "r²SCAN+U (U = 1 eV on Cr), with Bader's analysis of the density", "program": "our DFT code", "known_error": "In our tests on over 100 crystals, our DFT code's and VASP's mean charges of an element differed by 0.01 e in the median, and by about 0.3 e at most, in perchlorates, where our DFT code's match a calculation with all the electrons."}, "notes": ["A Bader charge is not an oxidation state: in a salt it's usually smaller, and in an alloy it also counts how the atoms share the space.", "Our own script averages the atoms' charges, and gives any maximum of the density on a bond between two like atoms of a non-metal or metalloid to those atoms.", "The remaining notes are on the crystal's structure and ground state.", "In our tests on five chlorides and bromides, the gap in r²SCAN with a U was up to 1.5 eV too narrow. We have tested no fluoride, whose gap may be several eV too narrow.", "r²SCAN+U can choose the wrong magnetic order, or give one to a crystal that really has none."], "structure": {"cell": {"a": 8.153}, "sites": [["Y", "4a", 0, 0, 0], ["Cr", "4b", 0.5, 0.5, 0.5], ["F", "24e", 0.266, 0, 0]], "relaxed_in": "r²SCAN+U (U = 1 eV on Cr)", "starting_structure": "a calculated one, made by putting other elements into a structure from the Materials Project or the Crystallography Open Database and relaxing it with the learned potential PET-OMat"}, "values": {"mean_charges_e": {"Y": 2.44, "Cr": 2.11, "F": -0.76}, "mean_basin_volumes_Å3": {"Y": 12.5, "Cr": 7.4, "F": 16.6}}, "ground_state": {"method": "r²SCAN+U", "program": "our DFT code", "energy_above_hull_meV_per_atom": 47, "magnetic_order": "antiferromagnetic"}, "notes_on_the_results": {"notes": ["The basins leave out 12% of the cell, where the density is under 0.001 electrons per bohr³."]}, "run_times": {"this_property": ["Our DFT code, r²SCAN+U single point with Bader charges (16 atoms, 216 k-points, spin-polarised): 23 s on 16 vCPUs (AMD EPYC)."]}}